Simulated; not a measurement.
{"film": "hydrogenated amorphous silicon carbide (SiC:H) with 42% H", "guest": "Cs", "charge": "+1", "method": "Plane-wave PAW DFT in our DFT code, at Γ, in fixed periodic cells with one added atom of the guest. Many starts were proposed by a learned potential, and r²SCAN found every structure here, with a cutoff of 330 eV, coarse grids and a held total spin. Energies are single points at those structures, with a free spin and the program's search for lower electronic states, in r²SCAN, r²SCAN+rVV10 and PBEsol at 570 eV, and in HSE06 and DD-PBE0 at 510 eV. (The cutoffs are smooth, and the program's warnings quote their upper ends, 10% higher.) Another method may prefer another site, spin or path than r²SCAN's. DD-PBE0 is PBE0 with 1/ε∞ of exact exchange, here 0.24. A full shell with a wide gap was tested for a magnetic state only in r²SCAN. There is no spin–orbit coupling, and no thermal or zero-point term. A cell's highest filled and lowest empty Kohn–Sham levels are given where they lie at the guest, shifted for its images, which can put them outside the gap.", "cells": "The film is modelled by 5 periodic cells, with no surface, which were chosen from 12 for a low energy and a wide gap. Each was built from chosen groups, with no dangling bond, by Wooten, Winer and Weaire's bond switching on our own rough springs, at a chosen 1.95 g/cm³, so its chemistry is assumed, and a deposited film has more defects. The learned potential PET-MAD-S 1.6 then relaxed each, with or without a brief anneal, and kept whichever of 70 or more local disturbances lowered it, and r²SCAN+rVV10 relaxed it to zero stress. This record uses 3 of them.", "check_against_measurements": "This film and charge haven't been checked. In the method's main check, which it missed, singly charged ions' barriers in SiO₂ and As₂Se₃ were about a quarter too low. Six looser comparisons were from 56% too low to 31% too high, and four disputed or doubtful measurements were missed by factors of 2 to 9.", "known_errors": "Cells' barriers scatter by a median 21% of their mean. A missed chain leaves a barrier too high, and a missed site too low. Searched twice as hard from another seed, 11 barriers under 2.8 eV moved by a mean of 7% (37% at worst). Higher ones are usually too high: 11 moved by a mean of 12% (39% at worst), mostly downwards. The RPA, at r²SCAN's structures, differed from 113 full shells' barriers by a mean of 4%, and VASP's r²SCAN from 14 barriers by 1%. In cells four times as large, 9 barriers at charge +1 moved by a mean of 1.4%, and 3 other saddles weren't found again. Real films have rarer and deeper traps, and other defects, than a few small cells do.", "film_alone": {"atoms_in_a_cell": {"Si": 40, "C": 44, "H": 60}, "density_g_per_cm3": 1.98, "r²SCAN_permittivity_at_Γ_as_a_median_of_three_cells": {"static": 5.76, "optical": 4.25}, "gap_at_Γ_eV": {"r²SCAN": 3.09, "r²SCAN+rVV10": 3.06, "PBEsol": 2.67, "HSE06": 3.7, "DD-PBE0": 4.37}}, "definitions": "A cell's barrier is the highest top on the lowest chain of hops found that takes the guest from its lowest site to a site at least 10 Å away, and counts from the lowest site. The search, in r²SCAN, pulled the guest from the low sites in many directions, ran elastic bands between some of them, converged the saddles that mattered, and relaxed to both sides of each. The other methods were run only at the first site and r²SCAN's one or two highest tops, so they can miss their own highest. It's that atom's own barrier, with no field and no other defect. The charge is the whole cell's, and the barrier has no correction for its images. The film's strain energy is that of its atoms as they stand, with the guest taken away, over the untouched film. Its lasting change compares the last site with the first, each emptied and relaxed. Two of the film's atoms count as bonded up to 0.33 Å over their covalent radii's sum, unless both are Si, Ge, B or P and they share two or more N, O or C neighbours. A bond is listed as broken or made only if their distance also changes by over 0.5 Å, and a metal's contacts with metals, Si or Ge aren't listed.", "this_charge's_mean_energy_over_the_stablest_at_mid-gap_eV": {"r²SCAN": 0.0, "HSE06": 0.0}, "mean_barrier_eV": {"r²SCAN": 2.72, "r²SCAN+rVV10": 2.73, "PBEsol": 2.31, "HSE06": 2.57, "DD-PBE0": 2.57}, "methods_spread_percent_of_r²SCAN's": 15, "methods_agree_on_the_cells'_order": true, "rates": {"about": "log₁₀ of the rate a second of such a move, from each method's mean barrier, with an assumed prefactor of 10¹³ a second, no field, and the film and the charge unchanged. An error of 0.2 eV is 1.5 powers of ten at 400 °C.", "100 °C": {"r²SCAN": -23.7, "r²SCAN+rVV10": -23.9, "PBEsol": -18.2, "HSE06": -21.7, "DD-PBE0": -21.7, "r²SCAN's_slowest_and_fastest_cells": [-30.0, -12.6]}, "400 °C": {"r²SCAN": -7.4, "r²SCAN+rVV10": -7.4, "PBEsol": -4.3, "HSE06": -6.2, "DD-PBE0": -6.2, "r²SCAN's_slowest_and_fastest_cells": [-10.8, -1.2]}}, "by_cell": {"cell 1": {"search": "5 paths that a learned potential proposed, 135 pulls and 4 bands met 26 sites and 18 converged saddles, in 7,977 force calls, of which the last 4,643 gained little or nothing.", "barrier_eV": {"r²SCAN": 3.18, "r²SCAN+rVV10": 3.19, "PBEsol": 2.68, "HSE06": 3.02, "DD-PBE0": 3.02}, "r²SCAN": {"lowest_site": {"film's_bonds_changed": "none", "neighbours_Å": "H 2.50, H 2.63, H 2.84, H 2.94, H 2.96, H 2.96, H 3.04, H 3.05, H 3.06, H 3.11, C 3.29, C 3.55", "cell's_moment_μB": 0, "film's_strain_energy_eV": 0.3, "atoms_within_3.6_Å_of_the_guest_xyz": "H 0.25 1.18 -2.19; H 0.03 -2.38 1.11; H -0.56 -1.94 -2.00; H 0.08 2.93 0.18; H 1.77 1.62 1.73; H 2.43 -0.12 -1.69; H -0.03 1.95 2.32; H 2.63 -1.34 0.75; H -2.11 1.28 -1.81; H -1.50 2.67 -0.50; H 0.89 -1.02 -2.84; C -0.99 -2.66 1.38; H 2.92 1.19 -0.57; C -2.68 -0.15 1.90; C -0.57 3.22 -0.65; Si -1.49 -1.34 2.71; H 1.71 -2.93 -0.04; Si 0.26 2.64 -2.33; C 0.10 -0.68 3.48; C 3.18 0.65 -1.48; C -0.83 -2.98 -1.80"}, "highest_top": {"distance_from_the_lowest_site_Å": 5.2, "film's_bonds_changed_since_then": "none", "neighbours_Å": "H 2.35, H 2.47, H 2.54, H 2.61, H 3.03, H 3.25, C 3.57", "cell's_moment_μB": 0, "film's_strain_energy_eV": 2.34, "atoms_within_3.6_Å_of_the_guest_xyz": "H -2.09 -0.28 -1.02; H 0.37 0.08 2.44; H 0.74 -0.16 -2.42; H -0.67 -1.64 1.91; H -1.46 -1.93 -1.20; C 1.30 0.63 2.37; C -2.31 -1.33 -0.87; C 1.64 0.42 -2.27; H -2.65 1.37 -0.02; H -1.11 2.43 1.43; Si 1.65 2.16 -1.58; C -1.70 -1.52 2.25; H 1.78 -2.51 -1.05; Si 1.39 2.39 1.71; H -1.78 -0.54 2.70; C 2.37 2.41 0.11; Si 2.84 -0.32 1.86; H -0.74 -3.32 0.21; Si -2.94 -1.69 0.83; C -0.30 3.16 1.47; Si 3.12 -0.53 -1.58; C 3.33 -1.25 0.27"}, "hops": [{"top_eV": 3.18, "neighbours_at_the_top_Å": "H 2.35, H 2.47, H 2.54, H 2.61, H 3.03, H 3.25, C 3.57", "next_site_eV": 0.04, "neighbours_there_Å": "H 2.39, H 2.44, H 2.56, H 2.86, H 2.89, H 2.93, H 3.02, H 3.04, H 3.09, H 3.12, H 3.23, H 3.23", "guest_moves_Å": 7.0, "film's_largest_move_Å": 0.3, "lesser_sites_passed": 1}, {"top_eV": 1.78, "neighbours_at_the_top_Å": "H 2.43, H 2.49, H 2.64, H 2.79, H 2.94, H 2.96, H 3.02, H 3.10, H 3.33", "next_site_eV": 1.59, "neighbours_there_Å": "H 2.48, H 2.56, H 2.71, H 2.79, H 2.82, H 2.93, H 2.94, H 3.15", "guest_moves_Å": 3.9, "film's_largest_move_Å": 2.7}, {"top_eV": 2.66, "neighbours_at_the_top_Å": "H 2.35, H 2.45, H 2.56, H 2.65, H 2.66, H 2.71, H 2.94, C 3.29", "next_site_eV": 0.0, "neighbours_there_Å": "H 2.50, H 2.63, H 2.84, H 2.94, H 2.96, H 2.96, H 3.04, H 3.05, H 3.06, H 3.11, C 3.29, C 3.55", "guest_moves_Å": 4.8, "film's_largest_move_Å": 2.5}], "film's_bonds_changed_at_the_end": "none", "lasting_change_in_the_film_eV": 0.0}}, "cell 2": {"search": "16 paths that a learned potential proposed, 151 pulls and 2 bands met 62 sites and 46 converged saddles, in 10,190 force calls, of which the last 4,923 gained little or nothing.", "barrier_eV": {"PBEsol": 2.66, "HSE06": 2.93, "DD-PBE0": 2.94}, "r²SCAN": {"lowest_site": {"film's_bonds_changed": "none", "neighbours_Å": "H 2.50, H 2.66, H 2.69, H 2.72, H 2.78, H 2.83, H 2.84, H 3.16, H 3.17, H 3.25", "cell's_moment_μB": 0, "film's_strain_energy_eV": 0.62, "atoms_within_3.6_Å_of_the_guest_xyz": "H -0.16 2.07 1.38; H -2.38 -1.14 -0.29; H 1.62 -1.62 -1.40; H 0.75 -0.57 -2.55; H -0.32 -1.94 1.97; H 1.74 2.21 -0.35; H 1.78 -0.54 2.14; C 1.66 -1.15 -2.39; H -0.56 -2.99 -0.87; H -1.18 2.56 -1.43; C 0.45 -2.65 1.67; C -0.92 2.83 1.26; H -1.78 1.06 -2.50; H -0.98 0.56 3.19; H -1.65 -0.65 -2.92; Si -2.02 2.77 -0.21; Si -3.27 -0.23 -1.07; H 3.25 -1.16 -0.18; Si 2.20 -1.93 1.89; H 1.01 1.36 -3.15; C -2.36 0.15 -2.69"}, "highest_top": {"distance_from_the_lowest_site_Å": 2.6, "film's_bonds_changed_since_then": "none", "neighbours_Å": "H 2.35, H 2.40, H 2.42, H 2.42, H 2.73, H 2.95, H 3.12", "cell's_moment_μB": 0, "film's_strain_energy_eV": 2.44, "atoms_within_3.6_Å_of_the_guest_xyz": "H 0.47 2.16 -0.82; H 0.99 -1.85 1.16; H -2.33 0.63 -0.04; H -2.10 -1.13 -0.44; H -1.43 2.10 1.00; C 1.81 -2.01 0.47; C -2.81 -0.33 -0.22; C 1.52 2.35 -0.73; H 1.48 1.66 1.94; H 0.69 -0.20 -3.03; Si 3.21 -0.82 -0.08; Si 2.49 2.03 0.91; H -0.93 -3.36 -0.42; H -2.40 -1.56 2.12; Si 1.46 -3.13 -1.01"}, "hops": [{"top_eV": 1.04, "top_is": "the highest point of a pull or a band, as no saddle converged", "neighbours_at_the_top_Å": "H 2.39, H 2.41, H 2.44, H 2.45, H 2.62, H 2.77, H 2.85, H 2.91", "next_site_eV": 0.38, "neighbours_there_Å": "H 2.46, H 2.55, H 2.58, H 2.62, H 2.66, H 2.89, H 2.94, H 2.95, H 2.98", "guest_moves_Å": 3.1, "film's_largest_move_Å": 1.9, "lesser_sites_passed": 1}, {"top_eV": 0.77, "neighbours_at_the_top_Å": "H 2.30, H 2.56, H 2.59, H 2.67, H 2.80, H 2.83, H 2.90, H 3.06", "next_site_eV": 0.04, "neighbours_there_Å": "H 2.50, H 2.66, H 2.69, H 2.73, H 2.79, H 2.83, H 2.83, H 3.16, H 3.17, H 3.26", "guest_moves_Å": 3.1, "film's_largest_move_Å": 1.3}, {"top_eV": 1.7, "neighbours_at_the_top_Å": "H 2.22, H 2.46, H 2.69, H 2.71, H 2.72, H 2.74, H 2.84, H 2.90, H 2.98", "next_site_eV": 0.33, "neighbours_there_Å": "H 2.31, H 2.62, H 2.72, H 2.78, H 2.84, H 2.85, H 2.96, H 3.00, H 3.05, H 3.10", "guest_moves_Å": 6.7, "film's_largest_move_Å": 1.3, "lesser_sites_passed": 3}, {"top_eV": 1.7, "neighbours_at_the_top_Å": "H 2.22, H 2.46, H 2.69, H 2.70, H 2.72, H 2.75, H 2.84, H 2.90, H 2.98", "next_site_eV": 0.0, "neighbours_there_Å": "H 2.50, H 2.66, H 2.69, H 2.72, H 2.79, H 2.83, H 2.84, H 3.16, H 3.17, H 3.25", "guest_moves_Å": 6.7, "film's_largest_move_Å": 2.1, "lesser_sites_passed": 2}, {"neighbours_at_the_top_Å": "H 2.35, H 2.40, H 2.42, H 2.42, H 2.73, H 2.95, H 3.12", "next_site_eV": 0.33, "neighbours_there_Å": "H 2.31, H 2.62, H 2.72, H 2.78, H 2.84, H 2.85, H 2.96, H 3.00, H 3.05, H 3.10", "guest_moves_Å": 6.1, "film's_largest_move_Å": 2.1, "lesser_sites_passed": 2}, {"top_eV": 1.7, "neighbours_at_the_top_Å": "H 2.22, H 2.46, H 2.69, H 2.70, H 2.72, H 2.75, H 2.84, H 2.90, H 2.98", "next_site_eV": 0.0, "neighbours_there_Å": "H 2.50, H 2.66, H 2.69, H 2.72, H 2.79, H 2.83, H 2.84, H 3.16, H 3.17, H 3.25", "guest_moves_Å": 6.7, "film's_largest_move_Å": 2.1, "lesser_sites_passed": 2}], "film's_bonds_changed_at_the_end": "none", "lasting_change_in_the_film_eV": 0.0}}, "cell 3": {"search": "103 pulls and 1 bands met 29 sites and 13 converged saddles, in 5,376 force calls, of which the last 4,587 gained little or nothing.", "barrier_eV": {"r²SCAN": 1.89, "r²SCAN+rVV10": 1.91, "PBEsol": 1.6, "HSE06": 1.77, "DD-PBE0": 1.77}, "r²SCAN": {"lowest_site": {"film's_bonds_changed": "none", "neighbours_Å": "H 2.65, H 2.66, H 2.73, H 2.94, H 3.04, H 3.13, H 3.13, H 3.20, H 3.20, H 3.24", "cell's_moment_μB": 0, "film's_strain_energy_eV": 0.14, "atoms_within_3.6_Å_of_the_guest_xyz": "H -1.31 -2.29 0.27; H 0.75 2.41 -0.84; H 0.86 -2.46 -0.83; H 0.58 -1.55 2.43; H 0.22 2.85 0.76; H -2.01 -1.75 -1.37; H -1.65 2.25 -1.21; H 2.77 1.20 -0.82; H 2.33 0.27 2.07; H 0.43 -1.04 -2.99; H -2.04 -0.32 -2.45; H -1.31 0.52 2.92; C 0.50 3.27 -0.22; H 2.47 -2.50 0.64; C -2.46 -1.31 -2.26"}, "highest_top": {"distance_from_the_lowest_site_Å": 8.6, "film's_bonds_changed_since_then": "none", "neighbours_Å": "H 2.29, H 2.38, H 2.49, H 2.59, H 2.63, H 2.70, H 2.77, H 3.27", "cell's_moment_μB": 0, "film's_strain_energy_eV": 1.08, "atoms_within_3.6_Å_of_the_guest_xyz": "H 0.73 -2.12 -0.47; H -2.07 -1.16 0.06; H 0.84 2.34 0.14; H 2.19 1.30 -0.47; H -1.39 1.40 1.73; H 1.10 1.44 2.01; H -2.23 0.73 -1.47; C 1.74 2.29 -0.44; C -2.20 -2.17 0.42; H -1.62 -2.33 1.33; H -0.22 -1.33 -2.98; H 1.51 2.57 -1.47; C -2.13 0.59 -2.54; H -0.79 3.24 -0.50; H -1.39 1.30 -2.91; Si -0.95 2.80 1.98; C 0.85 2.36 2.55"}, "hops": [{"top_eV": 1.11, "neighbours_at_the_top_Å": "H 2.46, H 2.56, H 2.58, H 2.65, H 2.66", "next_site_eV": 0.51, "neighbours_there_Å": "H 2.65, H 2.69, H 2.72, H 2.84, H 2.91, H 2.96, H 3.05, H 3.13, H 3.14", "guest_moves_Å": 4.7, "film's_largest_move_Å": 0.5}, {"top_eV": 1.03, "top_is": "the highest point of a pull or a band, as no saddle converged", "neighbours_at_the_top_Å": "H 2.52, H 2.60, H 2.67, H 2.74, H 2.90, H 2.93, H 3.06, H 3.15, H 3.23", "next_site_eV": 0.5, "neighbours_there_Å": "H 2.65, H 2.67, H 2.71, H 2.84, H 2.91, H 2.99, H 3.06, H 3.12, H 3.15", "guest_moves_Å": 0.0, "film's_largest_move_Å": 1.8, "lesser_sites_passed": 1}, {"top_eV": 1.72, "neighbours_at_the_top_Å": "H 2.42, H 2.59, H 2.64, H 2.64, H 2.75, H 2.79, H 2.84, H 2.95, H 3.03, H 3.07", "next_site_eV": 1.44, "neighbours_there_Å": "H 2.49, H 2.57, H 2.67, H 2.74, H 2.78, H 2.79, H 2.99, H 3.00", "guest_moves_Å": 4.1, "film's_largest_move_Å": 3.4, "lesser_sites_passed": 1}, {"top_eV": 1.89, "neighbours_at_the_top_Å": "H 2.29, H 2.38, H 2.49, H 2.59, H 2.63, H 2.70, H 2.77, H 3.27", "next_site_eV": 0.0, "neighbours_there_Å": "H 2.65, H 2.66, H 2.73, H 2.94, H 3.04, H 3.13, H 3.13, H 3.20, H 3.20, H 3.22", "guest_moves_Å": 3.8, "film's_largest_move_Å": 2.3}], "film's_bonds_changed_at_the_end": "none", "lasting_change_in_the_film_eV": 0.0}}}, "run_times": ["further relaxations at one charge, in r²SCAN at the searches' cutoff, in our DFT code, 3 runs (145 atoms): 47 to 58 s each on one H100.", "a stretch of the search for hops, in r²SCAN at the searches' cutoff, in our DFT code, 5 runs (145 atoms): 276 to 511 s each on one H100.", "searches for saddles and their ends with a learned potential, and not DFT, 4 runs (145 atoms): 64 to 185 s each on one shared H100.", "saddles from proposed paths, in r²SCAN at the searches' cutoff, in our DFT code, 2 runs (145 atoms): 42 to 262 s each on one H100.", "single points in r²SCAN, with the search for lower states, in our DFT code, 8 runs (144 to 145 atoms): 90 to 345 s each on 8 vCPUs (AMD EPYC 9755).", "single points in r²SCAN, then r²SCAN+rVV10, then PBEsol, with the search for lower states, in our DFT code, 7 runs (145 atoms): 63 to 179 s each on 8 vCPUs (AMD EPYC 9755).", "single points in HSE06, then DD-PBE0, with the search for lower states, in our DFT code, 7 runs (145 atoms): 14 to 22 s each on one H100.", "relaxations of the film with the guest taken out, in r²SCAN at the searches' cutoff, in our DFT code, 3 runs (144 atoms): 178 to 197 s each on 4 vCPUs (AMD EPYC 9755)."]}